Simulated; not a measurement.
{"molecule": "SnH2(thf)", "what": "The cross section and rate for the ionisation of dihydrido(tetrahydrofuran)tin by electrons, with its polarisability, in the gas", "formula": "C4H10OSn", "ligands": {"thf": "tetrahydrofuran"}, "about": "Each species is calculated as one molecule in vacuum, in its lowest form found. Molecules are chosen to fill series, and some have never been made.", "series": ["The ions of MH2(thf), in the gas", "The ions of SnH2L (L neutral), in the gas"], "method": {"structure": "The lowest form found of the neutral, a singlet, from starts that the learned potential OrbMol-v2 proposed. It was relaxed in ωB97X-D3(BJ), in PySCF.", "cross_section": "The binary-encounter-Bethe (BEB) model of Kim and Rudd (Phys. Rev. A 50, 3954), a formula with no fitted constant, on the binding and kinetic energies of Hartree–Fock orbitals from PySCF 2.15.1. Those are in def2-TZVP. The level with the largest share (94%) of the orbital that ωB97X-D3(BJ)'s ion lacks is moved to ωB97M-V's vertical ionisation energy, as is any that lies above that, and the others keep Hartree–Fock's energies, which are often too deep. The rates depend strongly on those levels, so they're rougher than the peak. It's the total over all the ions that a collision gives, but leaves out excitation followed by autoionisation. Orbitals of like energies are listed together. Atoms beyond Ne have that basis uncontracted, and SBKJC core potentials, after Huo and Kim (Chem. Phys. Lett. 319, 576). Ionisation from those cores is left out.", "on_G₀W₀'s_levels": "The same sum, on ωB97X-D3(BJ)'s orbitals in that basis, with their binding energies from PySCF's G₀W₀ (density-fitted, by analytic continuation), and with no level moved. Each estimates a band of the photoelectron spectrum, without spin–orbit coupling, though beyond about 20 eV a real band often breaks up into satellites. Levels that DFT puts deeper than 40 eV only keep DFT's energies, and are marked so. A level's make-up is Löwdin's, in the free atoms' orbitals.", "dipole_and_polarisability": "ωB97M-V without its VV10 term, in PySCF, with all electrons in x2c-TZVPPall and diffuse functions. The polarisability is the electronic part alone, from the dipole in small static fields."}, "checks_against_measurements": ["On 13 measured peak cross sections of main-group molecules (etchants, CO2 and halides of Si, Ga, Ge and Sn), BEB on Hartree–Fock's levels is off by a mean of 1.54 Å² (20.6%), and it misses the limits that were set beforehand (20% in values, 50% in their differences, and 85% of those with the right sign). Its mean signed error is -9.8%, and its largest is 3.71 Å². Its differences between related molecules are 38% off, and 10 of the 11 that are clearly not zero have the right sign. On those 13, BEB on G₀W₀'s levels is off by 22.7%, and misses the limits too. On 7 more (alcohols, oxides of nitrogen and C2H2), which are too few to judge, the two are off by 12.5% and 20.6%, or 16.1% and 19.5% with a rough value for SiMe4.", "The rates, and the cross sections away from the peak, aren't checked.", "On 240 measured photoelectron bands up to 20 eV, of 50 small closed-shell molecules with no metal (matched in order), G₀W₀ is off by a mean of 0.24 eV (1.6%) and at most 1.0 eV, which passes the limit of 3% that was set beforehand. On 58 measured first bands of closed shells, many with heavy atoms, G₀W₀ is off by a mean of 0.15 eV (1.3%) and at most 0.5 eV, which passes the limit of 3% that was set beforehand. Radicals' aren't checked.", "On 16 measured polarisabilities (of hydrides, halides, three metallocenes and OsO4), ωB97M-V is off by a mean of 0.31 Å³ (3.6%), which passes the limit of 6% that was set beforehand, as do its trends. It had no case like this one, so this counts as unchecked."], "vertical_ionisation_energy_eV": {"ωB97M-V": 7.7, "PBE0-D3(BJ)": 7.61, "r²SCAN-D4": 7.6, "B2GP-PLYP-D3(BJ)": 7.69, "CCSD(T)": 7.76}, "Hartree–Fock_orbitals_[binding_eV,kinetic_eV,electrons]": [[7.6, 10.3, 2, "moved to the ionisation energy"], [10.4, 12.5, 2], [12.8, 50.0, 2], [13.3, 30.5, 2], [13.8, 38.0, 2], [14.2, 35.1, 4], [15.8, 36.6, 2], [16.0, 21.8, 2], [16.8, 32.8, 2], [17.6, 37.6, 2], [19.4, 30.7, 2], [19.8, 34.3, 2], [22.6, 38.3, 2], [23.2, 40.7, 2], [27.8, 40.0, 2], [29.4, 40.0, 2], [38.8, 66.3, 2], [306.8, 436.0, 8], [560.9, 794.4, 2]], "BEB_cross_section_Å²": {"8 eV": 0.13, "10 eV": 1.02, "12 eV": 2.08, "15 eV": 3.82, "20 eV": 7.19, "30 eV": 12.1, "50 eV": 15.7, "70 eV": 16.3, "100 eV": 15.6, "200 eV": 12.1, "500 eV": 7.0, "1000 eV": 4.22}, "its_peak": {"eV": 68, "Å²": 16.3}, "BEB_rate_coefficient_for_Maxwellian_electrons_m³_per_s": {"kT = 2 eV": {"value": 1.1e-15, "with_the_methods'_highest_and_lowest_ionisation_energies": [1.1e-15, 1.2e-15]}, "kT = 3 eV": {"value": 6.2e-15, "with_the_methods'_highest_and_lowest_ionisation_energies": [6.1e-15, 6.5e-15]}, "kT = 5 eV": {"value": 3e-14, "with_the_methods'_highest_and_lowest_ionisation_energies": [3e-14, 3.1e-14]}, "kT = 10 eV": {"value": 1.3e-13, "with_the_methods'_highest_and_lowest_ionisation_energies": [1.3e-13, 1.3e-13]}}, "on_G₀W₀'s_levels": {"G₀W₀_levels_[binding_eV,kinetic_eV,electrons,make-up]": [[7.7, 11.0, 2, "56% Sn 5p, 23% Sn 5s"], [9.9, 12.9, 2, "63% H 1s, 34% Sn 5p"], [11.3, 53.9, 2, "60% O 2p, 21% H 1s"], [12.7, 31.1, 2, "51% C 2p, 48% H 1s"], [12.8, 42.7, 2, "44% C 2p, 27% O 2p"], [13.3, 36.4, 4, "70% C 2p"], [14.8, 25.0, 2, "34% C 2p, 27% Sn 5s"], [14.8, 36.4, 2, "52% C 2p, 30% H 1s"], [15.4, 27.1, 2, "42% C 2p, 29% H 1s"], [16.4, 39.0, 2, "48% C 2p, 23% H 1s"], [17.7, 28.5, 2, "58% C 2p, 20% H 1s"], [17.9, 32.5, 2, "34% C 2p, 30% O 2p"], [20.4, 39.7, 2, "30% C 2p, 29% C 2s"], [20.8, 41.5, 2, "31% C 2s, 27% C 2p"], [24.5, 41.4, 2, "53% C 2s, 21% H 1s"], [25.6, 41.4, 2, "54% C 2s"], [32.9, 66.0, 2, "57% O 2s"], [280.9, 435.5, 8, "99% C 1s", "DFT's"], [524.5, 793.8, 2, "100% O 1s", "DFT's"]], "BEB_cross_section_Å²": {"8 eV": 0.114, "10 eV": 0.988, "12 eV": 2.19, "15 eV": 4.32, "20 eV": 8.28, "30 eV": 13.7, "50 eV": 17.6, "70 eV": 18.1, "100 eV": 17.2, "200 eV": 13.3, "500 eV": 7.64, "1000 eV": 4.6}, "its_peak": {"eV": 66, "Å²": 18.1}, "BEB_rate_coefficient_for_Maxwellian_electrons_m³_per_s": {"kT = 2 eV": 1.2e-15, "kT = 3 eV": 6.8e-15, "kT = 5 eV": 3.4e-14, "kT = 10 eV": 1.5e-13}, "agreement": "Its first level, at 7.73 eV, is within 1% of ωB97M-V's vertical ionisation energy. Its peak is 11% above that on Hartree–Fock's levels, and its rate at kT = 3 eV is 9% above theirs."}, "in_ωB97M-V": {"dipole_moment_D": 4.49, "mean_polarisability_Å³": 15.2}, "atoms_in_ωB97X-D3(BJ)_Å": "Sn 0.000 0.000 0.000; H -1.122 -1.317 -0.415; H -0.907 0.396 1.466; C -2.794 2.026 -2.976; C -3.705 2.073 -1.725; C -2.932 1.282 -0.665; O -1.560 1.345 -1.100; C -1.594 1.187 -2.530; H -3.291 1.576 -3.847; H -2.472 3.038 -3.262; H -4.694 1.626 -1.907; H -3.865 3.111 -1.399; H -2.970 1.700 0.348; H -3.234 0.222 -0.628; H -1.729 0.116 -2.762; H -0.624 1.523 -2.921", "run_times": ["ωB97X-D3(BJ) relaxations of a neutral species, with its vibrations, and its single points in four functionals and with spin–orbit coupling, and its ions at that structure, its Hartree–Fock orbitals and its dipole in small fields, in PySCF (16 atoms): 533 s on 8 vCPUs (AMD EPYC).", "ωB97X-D3(BJ) single points of a neutral and its cation, with the neutral's Hartree–Fock orbitals and G0W0 levels, in PySCF (16 atoms): 68 s on 8 vCPUs (Intel Xeon)."]}